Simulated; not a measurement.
{"formula": "C10H12N2O", "space_group": "P-1", "property": "relaxed structure and formation energy", "method": {"name": "r²SCAN+rVV10", "program": "dft", "known_error": "On molecular and organic crystals with hydrogen in our tests, none with a Hubbard U, it put 14 formation energies 0.1 eV per atom below their measured enthalpies, and made volumes 5% too small, on average. Its competing phases and elements may have used any of our builds. Put on one zero, their energies agreed within 0.13 meV per atom in nine of ten, but about one magnetic run in fifty ended in another state."}, "notes": ["The hull is built from a list of measured and predicted phases of these elements, in the same method. Most of those were relaxed by a learned potential and then loosely by DFT, which in a few left the potential's cell as it was.", "The formation energy leaves out zero-point energy, which matters with so much hydrogen, and in our tests those of compounds rich in N–H bonds lay 0.06 to 0.19 eV per atom below their measured enthalpies.", "The cohesive energy is relative to free atoms, and not to free molecules.", "An organic compound can lie far above the hull and still keep, since its bonds change only over high barriers.", "The groups are judged by their atoms' distances, and leave out bonds to metals.", "A label such as C1 counts that element's sites, in the structure's order.", "The formation energy is relative to graphite, H₂ molecules, O₂ molecules and N₂ molecules.", "Our list of phases has no other structure of this formula, so none was compared.", "In a crystal of molecules, the gap in r²SCAN+rVV10 was typically 35 to 45% narrower than by G₀W₀ in our tests."], "structure": {"cell": {"a": 5.235, "b": 8.08, "c": 10.916, "alpha": 106.7, "beta": 95.05, "gamma": 89.82}, "sites": [["C", "2i", 0.0504, 0.1249, 0.2097], ["C", "2i", 0.0628, 0.198, 0.3424], ["C", "2i", 0.1201, 0.8481, 0.5875], ["C", "2i", 0.1407, 0.9955, 0.8527], ["C", "2i", 0.2257, 0.5406, 0.8644], ["C", "2i", 0.3141, 0.967, 0.6504], ["C", "2i", 0.3256, 0.0434, 0.7834], ["C", "2i", 0.368, 0.4401, 0.6421], ["C", "2i", 0.4228, 0.5598, 0.7772], ["C", "2i", 0.4705, 0.8311, 0.1548], ["H", "2i", 0.1112, 0.7915, 0.4842], ["H", "2i", 0.192, 0.1627, 0.1555], ["H", "2i", 0.1317, 0.6178, 0.0516], ["H", "2i", 0.1517, 0.0536, 0.9555], ["H", "2i", 0.2148, 0.2908, 0.3903], ["H", "2i", 0.1949, 0.478, 0.5946], ["H", "2i", 0.3281, 0.8057, 0.2152], ["H", "2i", 0.338, 0.3069, 0.6428], ["H", "2i", 0.388, 0.4628, 0.18], ["H", "2i", 0.4602, 0.0019, 0.5971], ["H", "2i", 0.4285, 0.6953, 0.7774], ["H", "2i", 0.4718, 0.5556, 0.4145], ["O", "2i", 0.0407, 0.4379, 0.8281], ["N", "2i", 0.2556, 0.6396, 0.9886], ["N", "2i", 0.457, 0.7524, 0.0338]], "relaxed_in": "r²SCAN+rVV10", "before_relaxation": {"source": "a measured one from the Crystallography Open Database", "space_group": "P-1", "cell": {"a": 5.21, "b": 8.838, "c": 11.53, "alpha": 111.42, "beta": 91.92, "gamma": 91.14}, "sites": [["C", "2i", 0.0301, 0.1234, 0.2106], ["C", "2i", 0.0519, 0.1874, 0.339], ["C", "2i", 0.114, 0.8646, 0.594], ["C", "2i", 0.1572, 0.9942, 0.8493], ["C", "2i", 0.2332, 0.5419, 0.8702], ["C", "2i", 0.303, 0.9822, 0.6545], ["C", "2i", 0.3273, 0.0492, 0.7828], ["C", "2i", 0.3795, 0.4515, 0.6498], ["C", "2i", 0.4291, 0.5639, 0.7847], ["C", "2i", 0.47, 0.8266, 0.1549], ["H", "2i", 0.1008, 0.8212, 0.5073], ["H", "2i", 0.1419, 0.1596, 0.1643], ["H", "2i", 0.145, 0.6312, 0.0419], ["H", "2i", 0.1693, 0.0374, 0.936], ["H", "2i", 0.1796, 0.2657, 0.3795], ["H", "2i", 0.218, 0.4758, 0.6191], ["H", "2i", 0.3471, 0.8024, 0.2027], ["H", "2i", 0.3744, 0.3406, 0.6447], ["H", "2i", 0.402, 0.456, 0.1869], ["H", "2i", 0.4158, 0.0166, 0.6076], ["H", "2i", 0.4297, 0.6757, 0.7893], ["H", "2i", 0.4853, 0.5328, 0.3997], ["O", "2i", 0.055, 0.4405, 0.8334], ["N", "2i", 0.2579, 0.6394, 0.9916], ["N", "2i", 0.4583, 0.7515, 0.0372]]}}, "values": {"formation_energy_eV_per_atom": -0.116, "energy_above_hull_meV_per_atom": 183, "cohesive_energy_eV_per_atom": 4.82, "band_gap_eV": 2.89, "gap_is_direct": false, "least_direct_gap_eV": 3.02, "density_g_per_cm3": 1.33, "volume_Å3_per_atom": 8.81, "magnetic_order": "none", "covalent_groups_of_non_metals_per_formula_unit": {"C10H12N2O": 1}, "dimensions_of_bonding": 0, "is_polar": false, "nearest_neighbours_Å": {"H–N": 1.04, "C–H": 1.08, "C–O": 1.24, "C–N": 1.29, "C–C": 1.38}, "neighbours": {"C1, C2, C3, C4 and C6": "1 H at 1.08 to 1.09 Å and 2 C at 1.38 to 1.40 Å (C–C–C 120 to 121°)", "C5": "1 O at 1.24 Å, 1 N at 1.36 Å and 1 C at 1.50 Å", "C7": "3 C (2 at 1.40 and 1 at 1.45 Å)", "C8": "3 H at 1.09 Å and 1 C at 1.52 Å", "C9": "2 H at 1.09 Å (105° apart) and 2 C at 1.50 and 1.52 Å (C–C–C 112°)", "C10": "1 H at 1.09 Å, 1 N at 1.29 Å and 1 C at 1.45 Å (N–C–C 122°)", "H1, H2, H4, H5, H6, H7, H8, H9, H10, H11 and H12": "1 C at 1.08 to 1.09 Å", "H3": "1 N at 1.04 Å, facing 1 O at 1.81 Å (N–H···O 170°)", "O": "1 C at 1.24 Å", "N1": "1 H at 1.04 Å, 1 N at 1.36 Å and 1 C at 1.36 Å (N–N–C 122°)", "N2": "1 C at 1.29 Å and 1 N at 1.36 Å (C–N–N 115°)"}, "lowest_mixture_of_other_formulas": [{"formula": "C", "share_of_atoms": 0.36}, {"formula": "NH3·H2O", "space_group": "Pbca", "share_of_atoms": 0.28, "formation_energy_eV_per_atom": -0.675}, {"formula": "CH4", "space_group": "I-43m", "share_of_atoms": 0.2, "formation_energy_eV_per_atom": -0.258, "structure_is_from": "the Materials Project"}, {"formula": "NH3", "space_group": "P2_13", "share_of_atoms": 0.16, "formation_energy_eV_per_atom": -0.365, "structure_is_from": "the Materials Project"}], "energy_above_that_mixture_meV_per_atom": 183}, "measured": ["Measured at an unlisted temperature: a = 5.210 Å, b = 8.838 Å, c = 11.530 Å, α = 111.42°, β = 91.92° and γ = 91.14° (Acta Crystallographica E, 2007; COD 2214945). The relaxed volume is 10.8% smaller. In the measured cell, the relaxed fractional coordinates put every atom but H within 0.15 Å of its measured place, and every H within 0.35 Å. A measured place of H is often rough, above all where it was found with X-rays, which hardly see H and put it too near the atom that it is bonded to."], "notes_on_the_results": {"notes": ["DFT reaches this structure both by itself and after a learned potential has taken the relaxation's first steps. No distortion of lower symmetry was looked for, except any that an order of spins or orbitals brings, so the crystal may be unstable against one.", "Its volume ends 11% smaller and its cell's b ends 9% shorter than in the measured structure from which it began. The calculation leaves out thermal and zero-point expansion.", "The strongest bonds, judged by their lengths, form separate C₁₀H₁₂ON₂ groups, and the shortest contact between those is H–O at 1.81 Å. Between atoms other than H it is O–N at 2.84 Å.", "No moments survive from a start with parallel spins.", "The band gap is indirect, from the zone-boundary point k = (0.5, 0, −0.5) to Γ. The least direct gap lies at Γ. Here k is in the reciprocal axes of the conventional cell."]}, "run_times": {"relaxation_and_ground_state": ["The learned potential PET-MAD, first guess at the structure, which DFT may not use (50 atoms): 55 s on 4 vCPUs (AMD EPYC).", "r²SCAN+rVV10 single point, 2 runs (50 atoms, 24 k-points, spin-polarised): 8 to 21 s each on 16 vCPUs.", "r²SCAN+rVV10 relaxation, 5 runs (50 atoms): from 11 s (18 k-points, 11 steps) to 78 s (24 k-points, 16 steps) on 16 vCPUs, summing to 2.4 min.", "r²SCAN+rVV10 single point with band energies, 3 runs (50 atoms, 24 k-points): from 7 s (bands at 37 k-points) to 16 s (bands at 15 k-points) on 16 vCPUs, summing to 33 s.", "Together these used 58 vCPU-minutes."]}}